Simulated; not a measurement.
{"material": "amorphous In₁₄Ge₁₁Te₇₅", "family": "selector and phase-change alloys", "design": {"base": "Te", "second": "In", "second_percent": 14, "third": "Ge", "third_percent": 11, "fourth": null, "fourth_percent": 0}, "nominal_atomic_percent": {"Ge": 11.0, "In": 14.0, "Te": 75.0}, "method": "One cell of this glass, which learned potentials quenched from the melt and DFT then relaxed. One cell's values scatter about the glass's. The melts were cooled under a load, which was chosen to bring six trial glasses near their measured densities. So fast a quench leaves more disorder than a real glass has, and the composition may really crystallise or unmix. VASP then calculated the cells in r²SCAN+rVV10 at one k-point, without spin. A cell counts as relaxed if no force is over 0.15 eV/Å. A learned potential proposes how the ions follow a strain or a field, and directions in which it slides are pinned. That can leave one cell's modulus a fifth too high. The moduli are Voigt's averages, an upper bound. Neighbours are counted within 0.4 Å of the sum of their covalent radii but not across four-membered rings, and their means are over the atoms. The mean bond length averages each kind of bond's median. The formation energy is from the elements' crystals and molecules, whose runs had their own cutoff and k-meshes, with no correction. The electrons' responses are plain r²SCAN's. The spectrum is of independent electrons on a finer mesh, with the empty bands raised by HSE06's shift. Tauc's line is fitted where α is 100,000 to 400,000 per cm. The index is at 1550 nm, from that spectrum alone. The index leaves out the defects' absorption, below the Tauc gap or under 0.25 eV in r²SCAN. A nearly gapless cell's index can be a fifth from the others'.", "check_against_measurements": {"summary": "Against measurements on chalcogenide films and glasses, this method's mean error, and its root-mean-square error in a change, were: density 3% low and 4% (32 cases, and 1 with no value); Young's modulus 14% low and 20% (32 cases); index 7% high and 11% (18 cases); dielectric constant κ 4% high and 24% (8 cases, and 2 with no value); Tauc gap 22% low and 29% (27 cases). Over amorphous materials of all sorts, they were 1% high and 2% for 50 bond lengths, and 1% high and 13% for 53 coordination numbers. Between like materials the Tauc gap did no better than predicting no change. There were too few cases to judge dielectric constant κ. No formation energy or thermal conductivity was compared.", "properties": {"density": {"bar": "met", "least_change_taken_as_resolved": "10%"}, "Young's modulus": {"bar": "missed, with an error in a change of 20%, against a bar of 13% and 44% for predicting no change", "least_change_taken_as_resolved": "22%"}, "refractive index": {"bar": "missed, with an error in a change of 11%, against a bar of 3.5% and 22% for predicting no change", "least_change_taken_as_resolved": "13%"}, "mean bond length": {"bar": "missed, with an error in a change of 2.7% among films, against a bar of 2% and 22% for predicting no change", "least_change_taken_as_resolved": "4%"}, "mean coordination number": {"bar": "missed, with an error in a change of 13% (15% among films), against a bar of 10% and 69% for predicting no change", "least_change_taken_as_resolved": "17%"}}, "failed": {"Tauc gap, between like materials": "an error in a change of 29%, against a bar of 9% and 24% for predicting no change"}}, "atoms_in_the_cell": {"Ge": 11, "In": 14, "Te": 75}, "density_g_per_cm3": 5.636, "youngs_modulus_gpa": 23.937, "mean_coordination": 2.84, "mean_bond_length_angstrom": 2.792, "formation_energy_ev_per_atom": -0.06, "refractive_index": 4.374, "tauc_gap_ev": 0.729, "bulk_modulus_gpa": 18.297, "shear_modulus_gpa": 9.336, "hse06_gap_between_levels_at_gamma_ev": 0.394, "failures": ["It gave no response to a field. Its gap in r²SCAN is under 0.25 eV, which is too narrow for a finite field."], "structure_from_the_learned_potential": {"cubic_cell_side_angstrom": 15.035, "positions_angstrom": {"Ge": [[14.15, 12.479, 8.743], [5.879, 1.921, 14.687], [7.293, 11.184, 7.229], [13.659, 13.485, 0.28], [7.034, 0.302, 7.886], [3.586, 7.15, 9.788], [2.967, 7.544, 13.314], [13.897, 7.021, 14.225], [6.266, 9.457, 11.034], [14.011, 14.004, 12.92], [2.431, 14.809, 2.372]], "In": [[0.111, 12.493, 4.667], [6.958, 8.96, 0.04], [5.947, 13.133, 0.321], [1.767, 0.488, 10.672], [14.188, 10.038, 12.168], [14.347, 8.502, 5.875], [11.3, 10.379, 6.641], [14.72, 2.08, 4.577], [12.112, 5.151, 11.004], [5.704, 7.633, 6.729], [11.823, 4.382, 6.674], [10.381, 12.174, 14.49], [13.224, 1.705, 8.752], [5.095, 3.39, 8.819]], "Te": [[4.129, 14.242, 11.366], [12.52, 6.806, 1.382], [0.294, 14.881, 8.322], [4.874, 14.02, 2.791], [2.372, 2.975, 9.308], [0.807, 8.804, 14.338], [5.298, 3.451, 6.022], [1.591, 14.974, 4.842], [9.904, 4.295, 4.163], [1.253, 13.146, 0.64], [1.721, 6.83, 2.464], [4.613, 0.014, 7.009], [1.213, 10.899, 2.663], [6.056, 3.924, 13.013], [12.753, 8.438, 8.395], [4.807, 11.067, 6.442], [12.934, 10.943, 14.844], [10.701, 1.33, 9.941], [7.379, 5.319, 6.236], [10.31, 6.89, 7.11], [11.125, 2.558, 2.385], [10.133, 5.102, 14.496], [9.54, 3.334, 8.362], [0.711, 11.126, 7.035], [7.511, 8.974, 8.706], [11.018, 7.192, 4.295], [4.268, 9.502, 0.691], [1.52, 6.302, 11.198], [12.262, 7.726, 12.316], [3.21, 5.0, 3.958], [5.128, 10.712, 3.635], [7.26, 11.691, 11.926], [12.012, 13.09, 7.081], [8.328, 13.171, 8.55], [0.356, 8.929, 9.815], [2.353, 2.2, 1.437], [8.27, 6.842, 1.421], [5.511, 5.245, 1.953], [12.37, 1.636, 6.025], [2.792, 3.843, 12.021], [12.486, 9.735, 4.14], [2.581, 5.279, 14.828], [8.477, 14.726, 2.334], [13.698, 5.754, 4.915], [3.043, 7.015, 7.318], [13.862, 2.628, 1.99], [6.549, 2.704, 2.069], [7.437, 15.033, 13.93], [12.521, 13.376, 4.339], [8.441, 1.446, 5.984], [9.552, 5.716, 9.962], [11.726, 11.477, 10.513], [14.914, 4.65, 14.027], [3.711, 9.661, 10.608], [1.003, 4.221, 5.857], [13.85, 4.482, 8.951], [4.142, 11.582, 13.846], [5.984, 8.091, 3.948], [9.633, 10.285, 12.17], [6.801, 1.599, 10.116], [10.478, 8.602, 0.874], [8.856, 13.917, 4.948], [14.869, 1.363, 12.482], [11.154, 14.398, 1.172], [8.751, 3.351, 12.837], [8.113, 11.31, 1.067], [8.815, 10.416, 5.302], [4.058, 13.003, 8.789], [0.617, 12.417, 11.711], [3.462, 0.981, 14.253], [1.827, 8.754, 4.554], [12.107, 3.453, 13.242], [5.8, 5.828, 10.078], [11.517, 13.848, 11.94], [7.148, 7.632, 12.652]]}}, "structure_relaxed_by_dft": {"cubic_cell_side_angstrom": 15.224, "positions_angstrom": {"Ge": [[14.395, 12.532, 8.949], [5.994, 1.949, 14.745], [7.407, 11.339, 7.521], [13.851, 13.717, 0.1], [7.215, 0.244, 8.025], [3.59, 7.182, 9.793], [2.915, 7.64, 13.329], [14.012, 7.084, 14.393], [6.209, 9.522, 11.267], [14.46, 14.121, 12.944], [2.45, 15.058, 2.434]], "In": [[0.168, 12.645, 4.758], [7.09, 9.118, 0.015], [6.127, 13.359, 0.551], [1.801, 0.67, 10.672], [14.222, 10.209, 12.309], [14.56, 8.589, 5.914], [11.486, 10.535, 6.784], [14.956, 2.118, 4.724], [12.205, 5.238, 11.191], [5.775, 7.92, 6.642], [11.949, 4.487, 6.726], [10.403, 12.302, 14.84], [13.368, 1.703, 8.801], [5.2, 3.445, 8.818]], "Te": [[4.061, 14.52, 11.515], [12.74, 6.903, 1.424], [0.244, 15.011, 8.463], [4.861, 14.216, 2.935], [2.443, 3.096, 9.319], [0.738, 8.871, 14.395], [5.557, 3.624, 6.039], [1.636, 15.176, 4.938], [10.037, 4.426, 4.199], [1.267, 13.334, 0.712], [1.71, 6.879, 2.455], [4.804, 15.074, 7.137], [1.239, 11.062, 2.685], [6.101, 3.815, 12.903], [12.979, 8.47, 8.474], [4.952, 11.086, 6.556], [13.057, 11.154, 14.975], [10.858, 1.277, 9.979], [7.514, 5.576, 6.394], [10.493, 7.016, 7.268], [11.355, 2.593, 2.543], [10.067, 4.367, 15.001], [9.702, 3.329, 8.386], [0.729, 11.216, 7.115], [7.527, 9.124, 8.979], [11.113, 7.398, 4.408], [4.369, 9.65, 0.673], [1.51, 6.33, 11.248], [12.244, 7.757, 12.589], [3.213, 5.055, 3.937], [5.194, 10.909, 3.796], [6.754, 11.824, 12.419], [12.219, 13.267, 7.14], [8.478, 13.331, 8.833], [0.227, 8.991, 9.976], [2.501, 2.286, 1.538], [8.402, 6.88, 1.302], [5.567, 5.344, 1.977], [12.546, 1.733, 6.078], [2.868, 3.971, 12.174], [12.638, 9.874, 4.248], [2.582, 5.35, 14.847], [8.61, 14.977, 2.353], [13.843, 5.852, 4.917], [3.102, 7.17, 7.296], [14.129, 2.591, 2.091], [6.861, 2.918, 1.816], [7.52, 15.157, 14.113], [12.746, 13.514, 4.433], [8.634, 1.345, 6.088], [9.662, 5.711, 10.016], [11.879, 11.593, 10.673], [15.043, 4.709, 14.308], [3.661, 9.677, 10.703], [0.947, 4.412, 5.92], [13.94, 4.511, 9.086], [4.233, 11.839, 14.108], [6.015, 8.241, 3.766], [9.587, 11.001, 12.379], [6.883, 1.646, 10.188], [10.62, 8.589, 0.952], [8.963, 14.032, 4.95], [15.209, 1.36, 12.697], [11.166, 14.603, 1.114], [8.841, 3.311, 12.744], [8.189, 11.412, 1.291], [8.888, 10.307, 5.673], [4.117, 13.21, 9.059], [0.742, 12.415, 11.719], [3.509, 1.109, 14.469], [1.842, 8.792, 4.509], [12.272, 3.48, 13.449], [5.809, 5.903, 10.156], [12.036, 14.117, 11.786], [7.11, 7.697, 12.86]]}}, "run_times": ["melt and quench on a learned NEP in LAMMPS, and an anneal on PET-MAD-S 1.6, 6 runs (100 atoms): 756 to 1,438 s each on 4 vCPUs (AMD EPYC, Intel Xeon).", "r²SCAN+rVV10 relaxation in VASP, 6 runs (100 atoms): 972 to 4,157 s each on 16 vCPUs (AMD EPYC).", "r²SCAN response to a field in VASP, with no result, 3 runs: 126 to 5,978 s each on 16 vCPUs (AMD EPYC, Intel Xeon).", "r²SCAN+rVV10 elastic constants in VASP, 6 runs (100 atoms): 1,029 to 2,139 s each on 16 vCPUs (AMD EPYC, Intel Xeon).", "HSE06 levels in VASP, 4 runs (100 atoms): 186 to 273 s each on 16 vCPUs (AMD EPYC, Intel Xeon).", "r²SCAN optical spectrum in VASP, 4 runs (100 atoms): 385 to 594 s each on 16 vCPUs (AMD EPYC, Intel Xeon).", "r²SCAN response to a field in VASP (100 atoms): 1,741 s on 16 vCPUs (Intel Xeon).", "r²SCAN+rVV10 force constants in VASP (100 atoms): 558 s on 16 vCPUs (AMD EPYC)."]}